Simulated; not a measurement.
{"formula": "Zr4PdZn3", "space_group": "P4/mmm", "property": "magnetic ground state among collinear orders", "method": {"name": "r²SCAN", "program": "dft", "known_error": "On metals with no moment on V to Ni or in an f shell in our tests, it told rightly whether a magnet has a net moment or is an antiferromagnet in 4 of 7, gave moments to 7 of 18 that have no magnetic order, and made weak magnets' moments several times too large. Its competing phases and elements may have used any of our builds. Put on one zero, their energies agreed within 0.13 meV per atom in nine of ten, but about one magnetic run in fifty ended in another state."}, "notes": ["The moments are spins alone, and a site's is that within a sphere whose radius is about 0.4 of its atom's shortest bond.", "A label such as Zr1 counts that element's sites, in the structure's order.", "The polarisation is averaged over about 0.1 eV."], "caution": "Some of these results are doubtful; see the notes after them.", "structure": {"cell": {"a": 3.326, "c": 13.293}, "sites": [["Zr", "2g", 0, 0, 0.1259], ["Zr", "2g", 0, 0, 0.3755], ["Pd", "1c", 0.5, 0.5, 0], ["Zn", "1d", 0.5, 0.5, 0.5], ["Zn", "2h", 0.5, 0.5, 0.2515]], "relaxed_in": "r²SCAN", "starting_structure": "a calculated one from the Alexandria database"}, "values": {"magnetic_order": "ferromagnetic", "kind_of_order_is_decided_in_this_method": false, "net_moment_μB_per_formula_unit": 0.79, "magnetisation_T": 0.063, "site_moments_μB": {"Zr1": 0.22, "Pd": 0.11}, "spin_polarisation_at_fermi_level_percent": 5, "list_of_orders": [{"order": "parallel spins", "energy_meV_per_magnetic_atom": 0}, {"order": "spins opposed in none of the Zr1–Zr1 pairs at 3.33 Å and all at 9.94 Å", "energy_meV_per_magnetic_atom": 0.5}, {"order": "spins opposed in half of the Zr1–Zr1 pairs at 3.33 Å and none at 9.94 Å", "energy_meV_per_magnetic_atom": 2.7}, {"order": "spins opposed in half of the Zr1–Zr1 pairs at 3.33 Å and all at 9.94 Å", "energy_meV_per_magnetic_atom": 3.2}]}, "ground_state": {"method": "r²SCAN", "program": "dft", "energy_above_hull_meV_per_atom": 34}, "notes_on_the_results": {"notes": ["By their coarse meshes of k-points, the list's energies can be several meV off.", "The magnetic order is undecided, since the lowest states are too close to rank with confidence. One of them has opposed spins and no net moment, and the values are for another. DFT often gives a metal weak moments that the real one lacks, so this one's may not be real.", "This is the lowest state found from 13 collinear starts. The list's distances and energies, per magnetic atom, are from rougher runs with fewer k-points, on the structure relaxed from parallel spins. With the full k-points, and relaxed only where that promised a gain, the best other state lies 0.7 meV per magnetic atom higher. The list leaves out the state without moments, which lies at +6.3. The atoms that count as magnetic here are half of the Zr and all of the Pd."]}}